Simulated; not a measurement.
{"formula": "Cu2Au6Ge", "space_group": "C2/m", "property": "electric field gradients and quadrupole couplings", "method": {"name": "r²SCAN", "program": "dft", "known_error": "These runs use's own PAW data, which differ from the ground state's."}, "notes": ["The gradients are for atoms at rest. Vzz is the tensor's principal value of largest size. A coupling is the size of eQVzz/h, for the isotope's tabulated quadrupole moment Q (Stone, IAEA, INDC(NDS)-0833, 2021). A site's number counts its element's sites in the structure's order.", "Spin–orbit coupling is left out, which can move the gradients at and beside Au. In our tests it moved some heavy elements' by next to nothing, and Bi's in Bi₂Se₃ by over half."], "caution": "Some of these results are doubtful; see the notes after them.", "values": {"sites": {"Cu": {"Vzz_1e21_V_per_m2": 1.4, "asymmetry": 0.15, "isotope": "63Cu", "quadrupole_coupling_size_MHz": 7.45, "highest_NQR_line_MHz": 3.74}, "Au1": {"Vzz_1e21_V_per_m2": -4.03, "asymmetry": 0.91, "Vzz_axis": "at 66° to its shortest bond (to Ge)", "isotope": "197Au", "quadrupole_coupling_size_MHz": 53.3, "highest_NQR_line_MHz": 30.1}, "Au2": {"Vzz_1e21_V_per_m2": 5.6, "asymmetry": 0.42, "Vzz_axis": "at 54° to its shortest bond (to Cu)", "isotope": "197Au", "quadrupole_coupling_size_MHz": 74.1, "highest_NQR_line_MHz": 38.1}, "Au3": {"Vzz_1e21_V_per_m2": 7.71, "asymmetry": 0.9, "Vzz_axis": "along a", "isotope": "197Au", "quadrupole_coupling_size_MHz": 102, "highest_NQR_line_MHz": 57.4}, "Ge": {"Vzz_1e21_V_per_m2": 3.02, "asymmetry": 0.76, "isotope": "73Ge", "quadrupole_coupling_size_MHz": 14.3, "highest_NQR_line_MHz": 2.27}}}, "structure": {"cell": {"a": 11.576, "b": 4.007, "c": 6.554, "beta": 106.09}, "sites": [["Cu", "4i", 0.4375, 0, 0.6335], ["Au", "4i", 0.1009, 0, 0.6754], ["Au", "4i", 0.2153, 0, 0.337], ["Au", "4i", 0.3442, 0, 0.9911], ["Ge", "2a", 0, 0, 0]], "relaxed_in": "r²SCAN", "starting_structure": "a calculated one from the Alexandria database"}, "ground_state": {"method": "r²SCAN", "program": "dft", "energy_above_hull_meV_per_atom": 66, "magnetic_order": "none"}, "notes_on_the_results": {"notes": ["At Au1, a coarser mesh of k-points changes the gradient by 5%.", "By Löwdin's projections in the DFT code, Au1's d orbitals hold 9.74 electrons, and dxy + dx²−y² − (dxz + dyz)/2 − dz² is −0.01, with z along the axis of Vzz; Au2's d orbitals hold 9.75 electrons, and dxy + dx²−y² − (dxz + dyz)/2 − dz² is +0.01, with z along the axis of Vzz; Au3's d orbitals hold 9.71 electrons, and dxy + dx²−y² − (dxz + dyz)/2 − dz² is +0.01, with z along the axis of Vzz. These counts move charge from anions to cations, so they compare only between sites with like neighbours, and to about 0.03 electron. A positive imbalance makes Vzz more positive, but uneven p orbitals, which aren't counted, often outweigh it.", "The gradient at Au1, Au2 and Au3 is less sure than the known error says. Those of linear gold(I) were 11 to 38% too small, and those of square-planar gold(III) up to 1.9 mm/s off, most of all where the measured one is near zero.", "At Cu and Ge, a coarser mesh of k-points may change the gradient by up to a quarter, or by 0.04 × 10²¹ V/m² where it is small.", "Where the asymmetry is near 1, Vzz's sign and axis say little."]}, "run_times": {"this_property": ["r²SCAN single point with electric field gradients (9 atoms, 2,640 k-points): 2.3 min on 16 vCPUs (Intel Xeon).", "r²SCAN single point with electric field gradients on a coarser k-mesh as a check (9 atoms, 1,280 k-points): 3.3 min on 4 vCPUs (Intel Xeon).", "r²SCAN single point (9 atoms, 672 k-points): 25 s on 16 vCPUs (AMD EPYC).", "Together these used 56 vCPU-minutes."]}}